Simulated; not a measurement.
{"fragment": "HMe-amd", "formula": "C4H10N2", "abbreviations": {"HMe-amd": "N,N'-dimethylacetamidine, C4H10N2"}, "face": "RhAl(110)", "about": "Part of a network of reactions for the thermal atomic layer deposition of RhAl on itself. The slab was cut from the crystal at rev-vdW-DF2's lattice (a = 2.990 Å), and is 6.4 Å thick, with its lowest 50% of atoms held and Al and Rh outermost. In rev-vdW-DF2 it had the lowest surface energy of 8 endings of 5 low-index faces that aren't polar, each in its smallest cell, at chemical potentials midway between those of the film's equilibria with its two neighbouring solids. In rev-vdW-DF2's tests of this slab with Cl, CO and an adatom, a finer k-mesh than the energies' moved an energy of adsorption by up to 0.04 eV (2.3%), a wider cell (where the site was the same) by 0.009 eV (0.5%), and more held layers by 0.06 eV (3.7%), where the percentages are of those energies' mean size.", "method": "Plane-wave PAW DFT. rev-vdW-DF2 made the structures and vibrations, from starts that learned potentials proposed, and r²SCAN+rVV10, optB88-vdW and RPBE are single points on those structures. optB88-vdW is close kin to rev-vdW-DF2, so their agreement shows little, and RPBE has no dispersion, so it binds large fragments too weakly. A star marks what is adsorbed. Each fragment is alone in its cell on a clean face, where a film that grows is crowded and rough. Energies are electronic, with no zero-point energy unless they say so. The slab is Al32Rh32, with its lowest 32 atoms held, in a cell of 1.01 nm² by 25 Å, with a dipole correction. Its k-mesh is 2×2 shifted for structures and 3×3 for energies, which are extrapolated from a Gaussian smearing of 0.2 eV. Each energy had a search for lower electronic states. rev-vdW-DF2's also tested for a magnet, and the other methods have spin only where it found one. Free molecules and solids were relaxed in rev-vdW-DF2 too, in cells and meshes of their own, and each method has one cutoff for them and the slab. Atoms count as bonded within 1.22 times the sum of their covalent radii plus 0.1 Å, and hollows of different stacking aren't told apart. Wavenumbers are with the slab held still, so by the reduced mass the stretch of a bond to one of its atoms is too low, by up to about half where that atom is much the lighter.", "search": "The learned potential PET-MAD relaxed 112 starts, which were made by docking it at random sites. It then tried 96 changes to the lowest. Another learned potential relaxed 144 more starts. DFT relaxed 5 of the proposed structures.", "known_errors": ["Against 9 binding energies of H, O and small molecules on Ru, Rh and Ir, derived from measurements, the mean absolute error was 0.33 eV (29% of the mean size) in rev-vdW-DF2, 0.49 (43%) in r²SCAN+rVV10, 0.33 (29%) in optB88-vdW and 0.29 (25%) in RPBE. In rev-vdW-DF2, all of them were too strong. RPBE's error is mostly that of NH₃ and two alkanes, which it binds too weakly or not at all. In rev-vdW-DF2, 7 differences between them of over 0.2 eV (0.61 on average) were 25% off, and 100% had the right sign. So rev-vdW-DF2 missed our pass mark (0.2 eV and 25%, with differences under 50% off and 85% right in sign). Trends between faces are barely tested. No measured case had a halogen, a precursor or a large ligand, or was on Mo or a compound.", "A random 75 early fragments were searched again, about three times as hard and from another seed. In rev-vdW-DF2 that found a state over 0.1 eV lower (3% of a mean formation energy) in 6 of them, by at most 0.8 eV. The larger ones among them had had about 50 to 65 starts on PET-MAD, where later ones have 112."], "adsorption_energy_eV": {"reaction": "HMe-amd(g) → HMe-amd*", "rev-vdW-DF2": -1.38, "r²SCAN+rVV10": -1.56, "optB88-vdW": -1.43, "RPBE": 0.25, "range": "1.81 eV, 157% of their mean size (0.18 eV without RPBE)", "signs": "differ, but only by RPBE's"}, "formation_energy_eV": {"reaction": "4 CH4(g) + 2 NH3(g) → HMe-amd* + 6 H2(g)", "rev-vdW-DF2": 3.16, "r²SCAN+rVV10": 3.59, "optB88-vdW": 3.06, "RPBE": 5.57, "range": "2.51 eV, 65% of their mean size (0.53 eV without RPBE)", "signs": "agree"}, "desorption": {"about": "Whole, by detailed balance with an ideal gas, assuming that every collision sticks with no barrier, on 15 sites a nm². It may react sooner. The adsorbate's atoms vibrate harmonically on a rigid slab, with imaginary modes and those under 50 cm⁻¹ raised to that, which understates the entropy of what is loosely bound.", "°C": [200, 300, 400], "rev-vdW-DF2_zero_point_change_on_adsorbing_eV": 0.05, "free_energy_of_adsorption_at_10_Pa_eV": {"rev-vdW-DF2": [0.18, 0.51, 0.82], "r²SCAN+rVV10": [0.01, 0.33, 0.65], "optB88-vdW": [0.14, 0.46, 0.78]}, "log10_rate_constant_per_s": {"rev-vdW-DF2": [5.9, 8.3, 10.0], "r²SCAN+rVV10": [4.0, 6.8, 8.7], "optB88-vdW": [5.4, 7.9, 9.7], "range": [1.9, 1.5, 1.3]}, "unbound_at_this_structure_or_too_weakly_bound_for_a_rate_in": ["RPBE"]}, "in_rev-vdW-DF2": {"bonded": "N to 1 Al and 1 Rh; C to 1 Rh; N to 1 Al", "bonds_to_the_slab_Å": {"N5–Al(s)": [1.91], "N5–Rh(s)": [2.41], "C6–Rh(s)": [2.11], "N11–Al(s)": [2.06]}, "own_bonds_Å": {"C1–N5": 1.48, "N5–C6": 1.45, "C6–C7": 1.53, "C6–N11": 1.55, "N11–C13": 1.48}, "bader_charge_e": -0.92, "bader_charges_e": {"C1": 0.31, "N5": -1.25, "C6": 0.43, "C7": 0.02, "N11": -1.12, "C13": 0.28}, "work_function_eV": {"clean": 5.05, "with_it": 3.91}, "d_band_centre_of_the_bonded_atoms_when_clean_eV": -1.61, "largest_move_of_a_slab_atom_Å": 0.19, "wavenumbers_cm-1": "89 105 128 207 213 226 256 263 274 291 301 333 352 499 520 663 680 822 948 973 996 1021 1039 1060 1099 1123 1142 1186 1344 1357 1382 1390 1416 1422 1430 1437 1441 1447 2895 2911 2930 2975 2983 2988 3007 3013 3018 3278", "poses_and_their_eV_above_it_on_the_structures_mesh": [["N to 1 Al and 1 Rh; C to 1 Rh; N to 1 Al", 0.0], ["N to 1 Al", 0.03], ["N to 1 Al and 1 Rh; C to 1 Rh; N to 1 Rh", 0.12], ["N to 1 Al and 1 Rh; C to 2 Al and 1 Rh; N to 1 Al", 0.13], ["N to 1 Al and 1 Rh; C to 1 Al; N to 1 Rh", 0.16]], "structure_Å": "C1 0.00 0.00 2.75; H2 -0.71 -0.15 3.58; H3 1.02 -0.21 3.12; H4 -0.04 1.06 2.46; N5 -0.35 -0.82 1.58; C6 -0.58 -2.24 1.79; C7 0.25 -2.86 2.91; H8 -0.04 -2.46 3.90; H9 0.14 -3.95 2.93; H10 1.32 -2.64 2.77; N11 -2.07 -2.57 2.04; H12 -2.06 -3.55 2.34; C13 -2.80 -1.76 3.05; H14 -2.32 -1.79 4.04; H15 -3.83 -2.16 3.12; H16 -2.88 -0.72 2.69; Al(s) -1.28 -0.28 0.01; Rh(s) 1.37 -0.56 -0.08; Rh(s) -0.17 -2.97 -0.15; Al(s) -2.84 -2.80 0.14"}, "run_times": ["a search for a fragment's poses with the learned potential PET-MAD (80 atoms): 448 s on 16 vCPUs (AMD EPYC).", "relaxations with a learned potential, and not DFT (80 atoms): 19 s on one shared H100.", "rev-vdW-DF2 relaxation of a slab, 6 runs (64 to 80 atoms): 21 to 296 s each on 16 vCPUs (AMD EPYC, Intel Xeon).", "rev-vdW-DF2 single point on a slab, with a search for lower electronic states, 4 runs (64 to 80 atoms): 12 to 216 s each on 16 vCPUs (AMD EPYC).", "r²SCAN+rVV10 single point on a slab, with a search for lower electronic states, 2 runs (64 to 80 atoms): 72 to 117 s each on 16 vCPUs (AMD EPYC).", "optB88-vdW single point on a slab, with a search for lower electronic states, 2 runs (64 to 80 atoms): 21 to 34 s each on 16 vCPUs (AMD EPYC).", "RPBE single point on a slab, with a search for lower electronic states, 2 runs (64 to 80 atoms): 18 to 40 s each on 16 vCPUs (AMD EPYC, Intel Xeon).", "rev-vdW-DF2 force constants of an adsorbate by finite differences in the DFT code, 3 runs (80 atoms): 307 to 1,207 s each on 16 vCPUs (AMD EPYC, Intel Xeon)."]}